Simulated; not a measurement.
{"formula": "TiO2", "space_group": "I4_1/amd", "property": "point defect", "of": {"defect": "K on Ti's site"}, "method": {"name": "DD-RSH-CAM supercell at one k-point, with the atoms relaxed from where r²SCAN left them after a search in PBEsol, and corrected for its size, with r²SCAN's changes of energy in a larger supercell of 144 atoms", "program": "VASP 6.6.1, with our DFT code for the band gap and the permittivities, and pydefect 0.10.1 for the correction", "known_error": "This sort of defect wasn't checked systematically, but donors' levels deeper than 0.1 eV were 0.4 eV from measured ones on average, and anion vacancies' 0.2 eV; those tests had no larger supercell and no relaxation in the hybrid. This method failed a later check on impurities of many sorts, though it would have passed without the cases in Ge. It missed 6 of 24 measured levels, and we allowed at most a fifth. With each missed one put at a band edge, it was off by 19% of the gap on average, and a guess of mid-gap by 28%. That leaves out 82 more, which it hadn't settled or hadn't been run for. Of the 17 in hosts other than Ge it missed 3, and was off by 14%, against that guess's 25%."}, "notes": ["Charges from +3 to −3 were calculated, in a supercell of 72 atoms whose images lie 9.6 Å apart. There, at one mean-value k-point, away from Γ, VASP relaxed 26 defect structures with PBEsol, and then, with r²SCAN, the best at each charge that the defect held. A relaxation stops, often at its first step in the second functional, once it is predicted to gain under 4 meV more in the first or 8 meV in the second, and that gain is counted. One that runs out of steps may have up to 50 meV left. The size correction (after Kumagai and Oba) uses a static permittivity of 27 to 57 by axis.", "This K has no valence electron left to give once the defect's charge is −3, so at −1 and +3 the further holes are on the host's atoms. Only the nearest neighbours are listed, so longer bonds may be left out.", "The remaining notes are on the crystal's structure and ground state.", "The gap in r²SCAN is typically 20 to 30% too narrow, by our tests."], "caution": "Some of these results are doubtful; see the notes after them.", "structure": {"origin_choice": 2, "cell": {"a": 3.778, "c": 9.583}, "sites": [["Ti", "4a", 0, 0.75, 0.125], ["O", "8e", 0, 0.25, 0.0823]], "relaxed_in": "r²SCAN", "starting_structure": "a measured one from the Crystallography Open Database"}, "values": {"host_band_gap_eV": 4.64, "stable_charges": null, "transition_levels": [{"charges": "+3/+2", "above_valence_band_eV": 1.33, "below_conduction_band_eV": 3.31}, {"charges": "+2/-1", "above_valence_band_eV": null, "below_conduction_band_eV": null}, {"charges": "-1/-3", "above_valence_band_eV": 2.73, "below_conduction_band_eV": 1.92}]}, "ground_state": {"method": "r²SCAN", "program": "our DFT code", "energy_above_hull_meV_per_atom": 0, "magnetic_order": "none"}, "notes_on_the_results": {"notes": ["VASP then relaxed the perfect cell and eight of the defect's structures in DD-RSH-CAM, on the same lattice. The perfect cell's atoms moved by up to 0.02 Å, which gained 0.13 eV, and the defect's structures were given the same moves beforehand. The valence-band top is the perfect cell's highest level, moved by r²SCAN's step from its k-point to the true top. The gap of 4.64 eV is DD-RSH-CAM's by our DFT code on r²SCAN's structure, plus the 0.07 eV by which relaxing widened it at the cell's k-point. DD-RSH-CAM's share of exact exchange falls from 100% at short range to 17% at long range, which is the inverse of the crystal's electronic permittivity, and is half way between at 0.3 Å. Where a band edge is made of d levels whose shell isn't full, DD-RSH-CAM's gap can be far too wide: by 1 to 3 eV in the monoxides from MnO to NiO (Liu et al., 2020, J. Phys.: Condens. Matter 32, 015502). In our tests it is 0.7 eV too wide in TiO₂, whose shell is empty, and in LiCoO₂, whose cobalt has no moment, it is 6.5 eV where HSE06 gives 4.2.", "The study in r²SCAN has these doubts. The closed shell at a charge of +1 came out unstable beside a stable open one, from whose structure it wasn't started. So a lower form or spin of it may have been missed, and its energy and levels aren't settled. The hybrid started only from its structures, so a level beside a charge of +1 isn't settled here either.", "With r²SCAN, VASP also relaxed the states that are stable or nearly so in a larger supercell, of 144 atoms whose images lie 12.2 Å apart, and corrected them likewise. That changed their energies by +0.05 eV at +3, +0.03 eV at +2, 0.00 eV at +1, −0.08 eV at 0, −0.07 eV at −1, +0.12 eV at −2 and +0.13 eV at −3. DD-RSH-CAM wasn't run in that cell, and its energies at those charges are given the same changes. A still larger cell might move a level by up to as much again, either way.", "As the Fermi level rises through the gap, the defect's charge seems to go from +3 to +2, then −1, then −3. (+3/+2) lies 1.33 eV above the valence-band top and 3.31 eV below the conduction-band bottom. (+2/−1) isn't settled, and came out 2.14 eV above the valence-band top and 2.50 eV below the conduction-band bottom. It takes more than one electron at once (negative U), and there the charge +1 lies 0.04 eV higher and 0 lies 0.17 eV higher. (−1/−3) lies 2.73 eV above the valence-band top and 1.92 eV below the conduction-band bottom. It takes more than one electron at once (negative U), and there the charge −2 lies 0.32 eV higher.", "Counting from the valence-band top, the study from r²SCAN's energies, in HSE06's gap of 3.6 eV, has (+3/+2) at 0.84 eV; (+2/−1) at 1.42 eV; (−1/−3) at 2.00 eV. That puts (+3/+2) 2.80 eV, (+2/−1) 2.22 eV and (−1/−3) 1.64 eV below HSE06's conduction-band bottom. Not all of that study's levels are settled.", "At a charge of −3, it has 6 O at 2.26 to 2.46 Å, where Ti had 6 O at 1.94 to 1.97 Å. At a charge of −1, it has 5 O at 2.38 to 2.58 Å, where Ti had 6 O at 1.94 to 1.97 Å (of which 1 O is now 3.04 Å away), and lies 1.1 Å off the site, and one O atom has moved 1.5 Å away from the defect's site, and two O have formed a bond of 1.42 Å. At a charge of +2, with one unpaired electron and 91% of the atoms' spin on two O, it has 8 O at 2.51 to 3.06 Å and 1 Ti at 3.04 Å, where Ti had 6 O at 1.94 to 1.97 Å and 1 Ti at 3.05 Å (of which 1 O is now 3.10 Å away), and lies 1.4 Å off the site, and 2 O atoms have moved 1.4 Å off their sites, and two O have formed a bond of 1.29 Å. At a charge of +3, it has 8 O at 2.51 to 3.03 Å and 1 Ti at 3.02 Å, where Ti had 6 O at 1.94 to 1.97 Å and 1 Ti at 3.05 Å, and lies 1.3 Å off the site, and 2 O atoms have moved 1.4 Å off their sites, and two O have formed a bond of 1.36 Å.", "At a charge of +1 it can rearrange, but the best such structure that was found misses being stable by 0.04 eV where it comes nearest: it has 6 O at 2.53 to 2.71 Å and 2 Ti at 3.06 Å, where Ti had 6 O at 1.94 to 1.97 Å and 2 Ti at 3.05 Å, and lies 1.0 Å off the site, and 2 O atoms have moved 1.2 Å away from the defect's site, and two O have formed a bond of 1.45 Å.", "The defect's own relaxation in DD-RSH-CAM gained 0.38 eV at +3, 0.24 eV at +2, 0.13 eV at +1, 0.18 eV at 0, 0.14 eV at −1, 0.24 eV at −2 and 0.24 eV at −3.", "The following capture's numbers are only for information, and aren't settled, since one of its two states isn't counted as stable. At a charge of −3 the defect can capture a hole from the valence-band top, which frees 2.41 eV. Its luminescence isn't settled, since a carrier has a wide orbital, which in so small a cell gains too much by exchange with itself, so these numbers are only for information. The atoms then move, by 8.1 amu^½ Å in mass-weighted distance, and give 1.90 eV to phonons, so the emission peaks at 0.50 eV. Of that relaxation, 0.11 eV is the correction for the cell's size, mostly for the ions' polarisation beyond it. The motion and its forces are only those within the cell. By the forces that set off that motion, the phonons' mean energy is 27 meV, and so the Huang–Rhys factor is 70. That makes the band 0.54 eV wide at half its height in the cold, and 0.77 eV at 300 K. The two states' parabolas cross 0.03 eV up, which is the classical barrier to capture without light. Any error in DD-RSH-CAM's gap passes into these energies. This capture is at the level (−2/−3), 2.41 eV above the valence-band top and 2.24 eV below the conduction-band bottom. That isn't among the levels above, since the state at a charge of −2 misses being stable by 0.32 eV where it comes nearest. In that state, with one unpaired electron and 67% of the atoms' spin on one O, it has 6 O at 2.31 to 2.55 Å, where Ti had 6 O at 1.94 to 1.97 Å, and lies 0.6 Å off the site, and 2 O atoms have moved 0.9 to 1.0 Å away from the defect's site.", "At a charge of +3, +1 and −1 at least one starting structure didn't settle, or rearranged the whole cell, and is left out.", "This defect has no settled list of stable charges in r²SCAN, HSE06 or DD-RSH-CAM, so the functionals aren't compared on those, or on whether it has donor or acceptor levels. Of the levels that can be compared, (+3/+2) differs most: r²SCAN, HSE06 and DD-RSH-CAM put it 23%, 27% and 29% of the way up their gaps, and differ by 6% of the gap. Levels that aren't settled in r²SCAN, HSE06 or DD-RSH-CAM are left out of this comparison, and the functionals may differ more on those. These results aren't independent: each hybrid starts from r²SCAN's structures and spins and tries no other charge, and r²SCAN takes HSE06's band edges."]}, "run_times": {"this_property": ["Our DFT code, r²SCAN DFPT permittivity and Born charges with their ground state (6 atoms, 200 k-points, further k-points of its own for the field's response): 10 s on 4 vCPUs (AMD EPYC).", "Our DFT code, RPA@r²SCAN dielectric matrix at one q-point with its ground state (6 atoms, 9 k-points, 614 empty bands, 150 eV screening cutoff): 5 s on 4 vCPUs (AMD EPYC).", "Our DFT code, DD-RSH-CAM single point (6 atoms, 147 k-points): 11 s on 16 vCPUs (AMD EPYC).", "Our DFT code, DD-RSH-CAM's screened stand-in single point with band energies (6 atoms, 147 k-points, bands at 5 k-points): 33 s on 16 vCPUs (AMD EPYC).", "Our DFT code, r²SCAN single point (6 atoms, 147 k-points): 3 s on 4 vCPUs (AMD EPYC).", "Our DFT code, HSE06 single point with band energies (6 atoms, 147 k-points, bands at 5 k-points): 23 s on 16 vCPUs (AMD EPYC).", "Our DFT code, r²SCAN single point with band energies (6 atoms, 243 k-points, bands at 4 k-points): 7 s on 4 vCPUs (AMD EPYC).", "Our DFT code, r²SCAN DFPT Γ-point phonons, permittivity and Born charges with their ground state (6 atoms, 200 k-points, further k-points of its own for the field's response): 23 s on 4 vCPUs (Intel Xeon).", "pydefect, finite-size charge corrections, 56 runs: 2 to 4 s each on 4 vCPUs, summing to 2.4 min.", "Its runs, timed or not, include those on the perfect crystal, and the semilocal search for the defect's structures."]}}